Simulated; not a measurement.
{"formula": "Ti5Sn2N3", "space_group": "R-3m", "property": "Bader charges", "method": {"name": "r²SCAN, with Bader's analysis of the density", "program": "our DFT code", "known_error": "In our tests on over 100 crystals, our DFT code's and VASP's mean charges of an element differed by 0.01 e in the median, and by about 0.3 e at most, in perchlorates, where our DFT code's match a calculation with all the electrons."}, "notes": ["Sites are numbered by element in the order of the structure's list, and are given only where an element's atoms differ by 0.05 e or more.", "A Bader charge is not an oxidation state: in a salt it's usually smaller, and in an alloy it also counts how the atoms share the space.", "Our own script averages the atoms' charges, and gives any maximum of the density on a bond between two like atoms of a non-metal or metalloid to those atoms.", "Electrons between the atoms, as in an electride, count as an atom's unless the density has a maximum there.", "The values leave out spin–orbit coupling."], "values": {"mean_charges_e": {"Ti": 1.51, "Sn": -0.93, "N": -1.9}, "charges_of_unlike_sites_e": {"Ti1": 1.76, "Ti2": 1.43, "Ti3": 1.47, "N1": -1.94, "N2": -1.88}, "mean_basin_volumes_Å3": {"Ti": 9.6, "Sn": 24.8, "N": 11.9}}, "structure": {"cell": {"a": 3.086, "c": 48.367}, "sites": [["Ti", "3a", 0, 0, 0], ["Ti", "6c", 0, 0, 0.1898], ["Ti", "6c", 0, 0, 0.2856], ["Sn", "6c", 0, 0, 0.0956], ["N", "3b", 0, 0, 0.5], ["N", "6c", 0, 0, 0.3586]], "relaxed_in": "r²SCAN", "starting_structure": "a calculated one, made by putting other elements into a structure from the Materials Project or the Crystallography Open Database and relaxing it with the learned potential PET-OMat"}, "ground_state": {"method": "r²SCAN", "program": "our DFT code", "energy_above_hull_meV_per_atom": 26, "magnetic_order": "none"}, "run_times": {"this_property": ["Our DFT code, r²SCAN single point with Bader charges (10 atoms, 676 k-points): 24 s on 4 vCPUs (AMD EPYC)."]}}